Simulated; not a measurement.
{"formula": "HfTi2Te", "space_group": "Pnma", "property": "electric field gradients and quadrupole couplings", "method": {"name": "r²SCAN", "program": "dft", "known_error": "In our tests on 74 crystals, none a known magnet or with a U, 83 quadrupole couplings lay typically 10% from the measured ones, but small ones can be far off, and in four salts with nearly degenerate d orbitals Fe's Mössbauer splittings were mostly 1.6 to 3 times too large."}, "notes": ["The gradients are for atoms at rest. Vzz is the tensor's principal value of largest size. A coupling is the size of eQVzz/h, for the isotope's tabulated quadrupole moment Q (Stone, IAEA, INDC(NDS)-0833, 2021). A site's number counts its element's sites in the structure's order.", "Spin–orbit coupling is left out, which can move the gradients at and beside Hf and Te. In our tests it moved some heavy elements' by next to nothing, and Bi's in Bi₂Se₃ by over half.", "The gradients are those of the magnetic state, whose order, uneven filling of the orbitals or slight distortion can give a site a gradient or an asymmetry that the structure's symmetry forbids. Where it makes a site's atoms differ, the largest is given. An NQR line leaves out the hyperfine field of that order, which would split it."], "caution": "Some of these results are doubtful; see the notes after them.", "structure": {"cell": {"a": 7.066, "b": 3.79, "c": 11.734}, "sites": [["Hf", "4c", 0.2376, 0.25, 0.1776], ["Ti", "4c", 0.3255, 0.25, 0.4881], ["Ti", "4c", 0.4604, 0.25, 0.9157], ["Te", "4c", 0.0759, 0.25, 0.8247]], "relaxed_in": "r²SCAN", "starting_structure": "a calculated one from the Alexandria database"}, "values": {"sites": {"Hf": {"Vzz_1e21_V_per_m2": -12.2, "asymmetry": 0.7, "isotope": "177Hf", "quadrupole_coupling_size_MHz": 994, "highest_NQR_line_MHz": 202}, "Ti1": {"Vzz_1e21_V_per_m2": -2.68, "asymmetry": 0.31, "Vzz_axis": "at 69° to its shortest bond (to Te)", "isotope": "49Ti", "quadrupole_coupling_size_MHz": 16.0, "highest_NQR_line_MHz": 3.4}, "Ti2": {"Vzz_1e21_V_per_m2": 3.07, "asymmetry": 0.34, "Vzz_axis": "at 45° to its shortest bond (to Ti)", "isotope": "49Ti", "quadrupole_coupling_size_MHz": 18.3, "highest_NQR_line_MHz": 3.88}, "Te": {"Vzz_1e21_V_per_m2": -3.89, "asymmetry": 0.35}}}, "ground_state": {"method": "r²SCAN", "program": "dft", "energy_above_hull_meV_per_atom": 40, "magnetic_order": "ferrimagnetic", "kind_of_order_is_decided_in_this_method": false}, "notes_on_the_results": {"notes": ["At Hf and Te, a coarser mesh of k-points may change the gradient by up to a quarter, or by 0.04 × 10²¹ V/m² where it is small.", "The remaining notes are on the crystal's structure and ground state.", "DFT often gives a metal weak moments that the real one lacks, so this one's may not be real."]}, "run_times": {"this_property": ["r²SCAN single point with electric field gradients, 2 runs (16 atoms, spin-polarised): 2.8 min (270 k-points) and 6.8 min (576 k-points) on 16 vCPUs (Intel Xeon)."]}}